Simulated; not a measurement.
{"formula": "KYGe2Br8", "space_group": "P-1", "property": "spin–orbit splittings at the band edges", "method": {"name": "r²SCAN with spin–orbit coupling", "program": "dft", "known_error": "In our tests on 11 semiconductors with no atom heavier than tellurium, r²SCAN's split-off energies were typically 5% under the measured ones (in Carrier and Wei, arXiv:cond-mat/0403409), while its gaps are usually too narrow, and its spin splittings have had only one test against measurement (Sakano et al., arXiv:1205.3005)."}, "notes": ["The bands, and so the gap, were made self-consistent with spin–orbit coupling, with no atom moved.", "The crystal has an inversion, which with time reversal keeps every level twofold, so no band's spins are split.", "Coordinates of k are in the reciprocal axes of the conventional cell.", "The remaining notes are on the crystal's structure and ground state.", "The gap of a halide in r²SCAN+rVV10 is typically 25 to 35% too narrow, by our tests."], "values": {"r²SCAN_gap_without_the_coupling_eV": 3.25, "r²SCAN_gap_with_the_coupling_eV": 3.22, "valence_top_at": "zone-boundary point k = (0.5, 0, 0.5)", "conduction_bottom_at": "zone-boundary point k = (0.5, 0, 0.5)", "valence_spin_splitting_meV": 0, "valence_spin_splitting_coefficient_α_eV_Å": 0, "conduction_spin_splitting_meV": 0, "conduction_spin_splitting_coefficient_α_eV_Å": 0}, "structure": {"cell": {"a": 6.388, "b": 7.042, "c": 8.97, "alpha": 85.52, "beta": 88.44, "gamma": 87.97}, "sites": [["K", "1a", 0, 0, 0], ["Y", "1b", 0, 0, 0.5], ["Ge", "2i", 0.4784, 0.4677, 0.2517], ["Br", "2i", 0.2423, 0.8318, 0.2847], ["Br", "2i", 0.2404, 0.334, 0.4731], ["Br", "2i", 0.2727, 0.8594, 0.7261], ["Br", "2i", 0.2583, 0.3735, 0.0509]], "relaxed_in": "r²SCAN+rVV10", "starting_structure": "a calculated one from the Alexandria database"}, "ground_state": {"method": "r²SCAN+rVV10", "program": "dft", "energy_above_hull_meV_per_atom": 57, "magnetic_order": "none"}, "notes_on_the_results": {"notes": ["Without the coupling, neither edge is a threefold level that lies clear of the other bands, so no split-off energy is given."]}, "run_times": {"this_property": ["r²SCAN single point (12 atoms, 24 k-points): 11 s on 4 vCPUs (Intel Xeon).", "r²SCAN single point (12 atoms, 96 k-points): 9 s on 16 vCPUs (Intel Xeon).", "r²SCAN single point with band energies, 2 runs (12 atoms, 24 k-points): 29 s (bands at 114 k-points) and 33 s (bands at 69 k-points) on 16 vCPUs (Intel Xeon).", "r²SCAN single point with band energies, 2 runs (12 atoms, 24 k-points, bands at 15 k-points): 14 to 16 s each on 4 vCPUs (Intel Xeon).", "r²SCAN+SOC single point with band energies (12 atoms, 24 k-points, with a search for the band edges over many further k-points): 17 s on 16 vCPUs (Intel Xeon).", "Together these used 26 vCPU-minutes."]}}